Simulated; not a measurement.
{"material": "amorphous La₂Hf₂O₇", "defect": "interstitial O", "method": "These results are calculated by density functional theory, in the hybrid HSE06 unless a key names another functional. The film is modelled by 6 periodic cells, with no surface, which were chosen from 8 for a low energy and a wide gap. First the learned potential PET-MAD-S 1.6 quenched them from the melt at about 80 K/ps, with springs to keep hot anions from pairing. r²SCAN then aged each by keeping whichever of over 100 local disturbances lowered it, and r²SCAN+rVV10 relaxed it to zero stress. Plain r²SCAN then relaxed its atoms once more. Each site is a random hollow of a cell. The film only relaxes about the defect, and isn't melted or annealed with it. The search can move the defect by a bond or more, and to another place at each charge. Our plane-wave PAW DFT code relaxed each charge at fixed volume and spin, first in r²SCAN (500 eV) from distorted starts and from the neighbouring charges' structures, and then in HSE06 (450 eV) from the best of those, at Γ. Spin–orbit coupling and zero-point motion are left out. Charged cells have Kumagai and Oba's correction, and vertical levels that of Gake et al., both in our own code, with the film's dielectric constants from perturbation theory in r²SCAN, at Γ in one to three of its cells.", "known_error": "In our tests, mostly on vacancies, H and main-group guests in oxides and nitrides, a site's thermodynamic level in HSE06 moved by 0.05 eV in VASP at the same structures (root mean square), by 0.2 in a cell four times as large, and by 0.2 with 60% more starts, which moved a mean of six sites by 0.1. Most hardly moved, and a few by 1 eV or more. Those starts moved HSE06's vertical levels by 0.4 eV, and formation energies in both HSE06 and r²SCAN by 0.2, apart from two sites in Si₃N₄. Where we compared them, HSE06's gaps of such cells lay from about 1.5 eV under measured ones (SiO₂ and AlN) to about 1 over (Nb₂O₅), so whether a level near an edge is in a real film's gap isn't settled.", "check_against_measurements": "In HSE06, eleven vertical levels in amorphous oxides were 0.9 eV from measured absorption, photoemission and detrapping energies (root mean square), which misses our bar of 0.6, though an absorption also has the attraction that these leave out. The error in a change was 1.2 eV, against 2.1 for predicting none. HSE06's thermodynamic levels in two silicate glasses failed against redox potentials in melts: under 80% of pairs were in order, and changes were worse than predicting none. A melt compensates each charge and these cells don't, and the errors follow the defect's charge, by about 1 eV for each unit.", "definitions": "A level is the Fermi level at which two relaxed charges are equal in energy, whatever barrier lies between them. A vertical level keeps the atoms of its first charge, and has no attraction between electron and hole. Each method's edges are its own highest filled and lowest empty levels of the same cell with nothing added. They can be tail states, and they and the film's own traps can lie on the miscoordinated atoms that a fast quench leaves. U is the level at which a charge gains an electron less that at which it loses one. It is given only at sites where every carrier is on or beside the defect, so its mean needn't be the difference of the mean levels. A carrier counts as spread if under about half of it lies in a sphere of 15 atoms' volume. So small a cell can't hold a shallow, hydrogen-like state. A state with no unpaired electron is spin-restricted. Each method has its own state of each charge, which is the lowest that it found, except that one with a spread carrier has to be 0.7 eV lower to count, and one with a carrier trapped elsewhere 0.5 eV. Charges that weren't tried can be lower, as the film itself can trap further carriers. A bond is any contact within 0.45 Å of the covalent radii's sum that no third atom bridges at over 80°. Formation energies have the Fermi level at the method's own valence edge, and exchange atoms with O₂ molecules. They leave out what the glass itself gained, where undoing the defect shows a gain. An atom's spin or share is that in its Voronoi cell.", "charges_tried": ["+1", "0", "−1", "−2"], "site": "2 of 6", "place_angstrom": [9.03, 3.48, 5.26], "the_host_cells_atoms_by_number_of_bonds_in_r2scan": {"Hf": {"5": 1, "6": 17, "7": 2}, "La": {"6": 1, "7": 10, "8": 9}, "O": {"3": 13, "4": 55, "5": 2}}, "structure_before_relaxing_made_from_the_r2scan_host": {"lattice_angstrom": [[11.857, -0.414, -0.099], [-0.416, 11.596, -0.217], [-0.102, -0.222, 11.508]], "positions_angstrom": {"Hf1": [1.47, 8.93, 4.31], "Hf2": [7.55, 11.41, 9.26], "Hf3": [2.29, 0.39, 5.08], "Hf4": [8.25, 9.56, 6.83], "Hf5": [4.91, 8.23, 5.99], "Hf6": [11.11, 3.63, 7.07], "Hf7": [2.68, 2.45, 7.59], "Hf8": [8.72, 3.78, 10.34], "Hf9": [5.84, 8.78, 2.05], "Hf10": [3.91, 6.33, 3.32], "Hf11": [2.47, 0.66, 10.66], "Hf12": [2.04, 5.89, 6.21], "Hf13": [1.35, 3.38, 4.1], "Hf14": [3.97, 5.89, 11.33], "Hf15": [1.48, 6.65, 9.42], "Hf16": [10.89, 9.5, 9.53], "Hf17": [10.26, 7.0, 11.41], "Hf18": [7.69, -0.51, 4.3], "Hf19": [4.22, 3.43, 1.7], "Hf20": [9.77, 8.72, 3.21], "La21": [5.21, -0.06, 6.84], "La22": [10.74, 7.18, 7.08], "La23": [10.96, 1.38, 10.07], "La24": [7.7, 6.03, 5.31], "La25": [7.95, 2.4, 7.23], "La26": [4.32, 0.1, 2.28], "La27": [1.73, 8.95, 0.97], "La28": [7.31, 5.66, 1.47], "La29": [10.96, 5.64, 3.89], "La30": [11.07, 0.12, 6.3], "La31": [4.85, 9.31, 10.22], "La32": [5.19, 2.8, 4.82], "La33": [0.51, 0.69, 2.02], "La34": [8.5, 10.74, 0.86], "La35": [9.25, 2.46, 13.62], "La36": [2.11, 9.68, 7.72], "La37": [7.42, 7.18, 9.24], "La38": [0.96, 4.46, 0.63], "La39": [5.74, 2.06, 10.44], "La40": [5.1, 4.9, 7.87], "O41": [9.47, 7.31, 1.72], "O42": [0.18, 6.56, 11.34], "O43": [2.83, 4.45, 7.37], "O44": [2.36, 5.15, 4.14], "O45": [7.68, 3.36, 12.08], "O46": [3.18, 9.29, 5.47], "O47": [6.01, 6.85, 7.01], "O48": [8.44, 7.58, 7.09], "O49": [0.46, 4.56, 5.57], "O50": [6.06, 12.42, 8.31], "O51": [9.37, 10.76, 10.06], "O52": [0.77, 7.41, 5.57], "O53": [10.29, 9.56, 7.52], "O54": [0.75, -0.14, 9.64], "O55": [4.74, 2.51, 7.17], "O56": [2.75, 0.4, 7.08], "O57": [2.85, 7.63, 10.77], "O58": [10.05, 2.2, 6.11], "O59": [8.96, -0.02, 7.62], "O60": [8.43, 0.64, 2.88], "O61": [0.64, 10.4, 5.58], "O62": [9.88, 5.11, 6.14], "O63": [6.47, 9.71, 5.75], "O64": [8.68, 4.9, 3.2], "O65": [0.57, 1.38, 4.38], "O66": [9.73, 7.69, 9.58], "O67": [5.12, 4.34, 0.11], "O68": [0.5, 8.48, 9.04], "O69": [8.51, 1.71, 10.03], "O70": [-0.65, 9.48, 0.07], "O71": [7.18, 9.48, 8.64], "O72": [-0.2, 3.97, 2.82], "O73": [-0.09, 8.36, 3.09], "O74": [9.03, 10.28, 4.98], "O75": [2.38, 5.06, 10.33], "O76": [3.85, 6.52, 5.47], "O77": [6.32, 11.29, 10.86], "O78": [8.59, 5.75, 10.93], "O79": [9.68, 7.43, 4.75], "O80": [12.14, 5.31, 7.94], "O81": [10.36, 10.38, 2.35], "O82": [3.57, -0.82, 9.81], "O83": [5.65, 10.54, 3.06], "O84": [0.52, 2.46, 7.78], "O85": [4.5, 9.31, 7.7], "O86": [6.87, 8.73, 0.28], "O87": [2.62, 2.49, 5.44], "O88": [9.87, 3.48, 8.65], "O89": [2.58, 7.15, 7.83], "O90": [4.27, 9.59, 1.01], "O91": [10.33, 0.79, 12.39], "O92": [1.82, 11.26, 0.56], "O93": [6.94, 0.99, 5.46], "O94": [1.8, 10.71, 3.19], "O95": [10.45, 3.43, 11.41], "O96": [7.0, 3.92, 9.13], "O97": [7.82, 9.27, 2.79], "O98": [5.08, 6.91, 1.48], "O99": [4.06, 1.74, 0.41], "O100": [5.15, 4.68, 3.15], "O101": [6.73, 4.14, 6.11], "O102": [5.57, 7.63, 3.92], "O103": [2.45, 2.71, 2.51], "O104": [5.44, 2.16, 2.59], "O105": [2.64, 7.91, 2.95], "O106": [3.31, 2.07, 9.43], "O107": [3.05, 5.3, 1.53], "O108": [5.27, 6.45, 9.89], "O109": [12.99, 1.82, -0.18], "O110": [3.8, 12.15, 4.46], "O111": [9.03, 3.48, 5.26]}}, "gap_in_hse06_ev": 5.18, "gap_in_r2scan_ev": 4.05, "levels": [{"charges": "+1/0", "above_valence_edge_in_hse06_ev": 0.74, "below_conduction_edge_in_hse06_ev": 4.44, "above_valence_edge_in_r2scan_ev": 0.01}, {"charges": "0/−1", "above_valence_edge_in_hse06_ev": 1.85, "below_conduction_edge_in_hse06_ev": 3.34, "above_valence_edge_in_r2scan_ev": 0.81}, {"charges": "−1/−2", "above_valence_edge_in_hse06_ev": 0.7, "below_conduction_edge_in_hse06_ev": 4.49, "above_valence_edge_in_r2scan_ev": 0.07}, {"charges": "0/−2", "above_valence_edge_in_hse06_ev": 1.27, "below_conduction_edge_in_hse06_ev": 3.91, "above_valence_edge_in_r2scan_ev": 0.44}], "vertical_levels": [{"from_charge": "+1", "to_charge": "0", "above_valence_edge_in_hse06_ev": 2.84, "below_conduction_edge_in_hse06_ev": 2.34}, {"from_charge": "−1", "to_charge": "−2", "above_valence_edge_in_hse06_ev": 2.36, "below_conduction_edge_in_hse06_ev": 2.83}], "u_by_charge_in_hse06_ev": {"0": 1.1, "−1": -1.15}, "states_in_hse06": [{"charge": "+1", "unpaired_electrons": 1, "carriers": "on or beside the defect", "lowest_of_the_charges_tried_at_fermi_levels": "below 0.74 eV", "formation_energy_in_hse06_ev": -0.48, "formation_energy_in_r2scan_ev": 0.13, "correction_included_in_hse06_ev": 0.13, "bonds_of_the_added_O": "O at 1.31, La at 2.73, La at 2.77 Å", "new_bonds_between_anions": ["O58–O111 at 1.31 Å"], "atoms_with_most_spin": [{"atom": "O111", "spin": 0.63}, {"atom": "O58", "spin": 0.31, "from_the_added_atom_angstrom": 1.3, "bonds": "O at 1.31, Hf at 2.36, La at 2.60, La at 2.64 Å"}], "other_minima": [{"uncorrected_energy_over_this_in_hse06_ev": 0.09, "unpaired_electrons": 1}], "unpaired_electrons_tried_in_either_method": [1, 3], "starts": {"HSE06": 2, "r²SCAN": 24}, "largest_force_ev_per_angstrom": 0.01, "relaxed_positions_of_atoms_that_moved_over_0.15_angstrom": {"Hf6": [11.17, 3.78, 7.2], "La30": [11.2, -0.04, 6.4], "O58": [10.06, 2.22, 5.82], "O80": [12.05, 5.31, 8.08], "O88": [9.8, 3.32, 8.59], "O111": [9.22, 2.63, 4.9]}}, {"charge": "0", "unpaired_electrons": 0, "carriers": "on or beside the defect", "lowest_of_the_charges_tried_at_fermi_levels": "above 0.74 eV and below 1.27 eV", "formation_energy_in_hse06_ev": 0.27, "formation_energy_in_r2scan_ev": 0.14, "bonds_of_the_added_O": "O at 1.45, La at 2.43, La at 2.58, La at 2.62, La at 3.18 Å", "O_atoms_that_moved_over_1.2_angstrom_and_may_have_moved_the_defect": 1, "new_bonds_between_anions": ["O64–O111 at 1.45 Å"], "other_minima": [{"uncorrected_energy_over_this_in_hse06_ev": 0.19, "unpaired_electrons": 0}], "unpaired_electrons_tried_in_either_method": [0, 2], "starts": {"HSE06": 3, "r²SCAN": 30}, "largest_force_ev_per_angstrom": 0.036, "relaxed_positions_of_atoms_that_moved_over_0.15_angstrom": {"La28": [7.1, 5.48, 1.43], "La29": [11.18, 5.72, 3.94], "O44": [2.19, 5.29, 4.09], "O64": [8.9, 5.08, 3.04], "O100": [4.96, 4.64, 3.19], "O111": [7.78, 4.23, 3.4]}}, {"charge": "−1", "unpaired_electrons": 1, "carriers": "on or beside the defect", "formation_energy_in_hse06_ev": 2.11, "formation_energy_in_r2scan_ev": 0.95, "correction_included_in_hse06_ev": 0.01, "bonds_of_the_added_O": "La at 2.31, La at 2.56, La at 2.56, La at 2.60 Å", "O_atoms_that_moved_over_1.2_angstrom_and_may_have_moved_the_defect": 2, "atoms_with_most_spin": [{"atom": "O41", "spin": 0.73, "from_the_added_atom_angstrom": 3.1, "bonds": "Hf at 2.19, Hf at 2.21, La at 2.97 Å"}, {"atom": "O64", "spin": 0.2, "from_the_added_atom_angstrom": 3.4, "bonds": "Hf at 2.04, La at 2.29, La at 2.44 Å"}], "other_minima": [{"uncorrected_energy_over_this_in_hse06_ev": -0.12, "unpaired_electrons": 1, "carriers": "some trapped elsewhere in the film"}], "unpaired_electrons_tried_in_either_method": [1], "starts": {"HSE06": 2, "r²SCAN": 28}, "largest_force_ev_per_angstrom": 0.024, "relaxed_positions_of_atoms_that_moved_over_0.15_angstrom": {"Hf17": [10.35, 6.8, 11.4], "Hf20": [9.79, 8.9, 3.37], "La28": [7.17, 5.51, 1.48], "La29": [11.03, 5.73, 3.72], "La38": [0.79, 4.67, 0.57], "O41": [9.36, 7.5, 1.76], "O42": [-0.05, 6.23, 10.58], "O62": [9.78, 5.07, 6.28], "O64": [11.29, 6.02, 1.47], "O68": [0.49, 8.48, 8.88], "O70": [-0.45, 9.25, 0.0], "O72": [-0.17, 3.74, 2.78], "O73": [-0.15, 8.6, 3.24], "O80": [12.28, 5.3, 7.71], "O103": [2.55, 2.56, 2.64], "O111": [8.62, 4.89, 3.16]}}, {"charge": "−2", "unpaired_electrons": 0, "lowest_of_the_charges_tried_at_fermi_levels": "above 1.27 eV", "formation_energy_in_hse06_ev": 2.81, "formation_energy_in_r2scan_ev": 1.01, "correction_included_in_hse06_ev": 0.14, "bonds_of_the_added_O": "La at 2.30, La at 2.52, La at 2.57, La at 2.62 Å", "O_atoms_that_moved_over_1.2_angstrom_and_may_have_moved_the_defect": 2, "unpaired_electrons_tried_in_either_method": [0], "starts": {"HSE06": 2, "r²SCAN": 16}, "largest_force_ev_per_angstrom": 0.014, "relaxed_positions_of_atoms_that_moved_over_0.15_angstrom": {"Hf17": [10.41, 6.81, 11.48], "La24": [7.84, 5.93, 5.34], "La29": [11.14, 5.82, 3.48], "La38": [0.86, 4.65, 0.48], "O42": [-0.13, 6.15, 10.44], "O62": [9.69, 5.05, 6.48], "O64": [11.83, 6.19, 1.35], "O68": [0.48, 8.47, 8.85], "O70": [-0.4, 9.25, -0.01], "O72": [-0.17, 3.81, 2.74], "O73": [-0.11, 8.67, 3.21], "O80": [12.29, 5.3, 7.66], "O81": [10.3, 10.36, 2.19], "O88": [9.96, 3.32, 8.72], "O103": [2.56, 2.59, 2.63], "O111": [8.71, 4.9, 3.15]}}]}